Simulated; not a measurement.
{"molecule": "AuCl2", "what": "How gold dichloride ionises, takes up an electron and breaks into ions, in the gas", "formula": "AuCl2", "about": "Each species is calculated as one molecule in vacuum, in its lowest form found. Molecules are chosen to fill series, and some have never been made.", "series": ["The ions of MCl2, in the gas", "The ions of AuX2, in the gas", "The ions of AuClₙ, in the gas", "Ions by the loss of Cl from MCl2, in the gas", "Ions by the loss of X from AuX2, in the gas", "Ions by the loss of Cl from AuClₙ, in the gas"], "method": {"program": "PySCF 2.15.1, with density fitting. Our own code converges most of its orbitals, by direct minimisation, moves the atoms, and does some of its sums in a faster order.", "structures": "Relaxed in ωB97X-D3(BJ) and def2-TZVP (def2-SVP on C and H past 12 atoms), with core potentials beyond Kr, and with diffuse s and p functions for an anion. Differences of its forces gave the harmonic vibrations. Hirshfeld's charges and spins rest on spherical, spin-restricted Hartree–Fock atoms in their ground configurations, with fractional fillings.", "search": "A neutral's shapes, conformers and spins were searched with the learned potential OrbMol-v2, and then with DFT. Each ion was relaxed in its likely spins, first in def2-SVP, from the neutral's structure, from forms that the potential proposed and, with up to 8 atoms, from stretched and bent ones. It's the lowest form that any start reached, even if its bonds changed. Other isomers weren't searched for, and may lie lower.", "energies": "Differences of single points on those structures, with all electrons and scalar relativity (X2C), in x2c-TZVPPall with diffuse s, p and d functions (on H, x2c-TZVPall with a diffuse s). Each electronic state is the lowest found in ωB97X-D3(BJ), and the other methods start from it. Open shells are unrestricted, and so is a singlet where that was found to lower it. The main method is ωB97M-V, whose VV10 term is added after convergence, and B2GP-PLYP is a double hybrid. Each species has the spin that is lowest in ωB97M-V, unless all three other functionals put another lower. PBE0, and r²SCAN more so, tend to spread a hole or an extra electron too widely, which makes such ions too stable. An anion counts only if it holds its electron, in ωB97M-V and at its own structure, since the energy of one that doesn't depends on the basis.", "CCSD(T)": "On BHandHLYP's determinant of the same state, in x2c-QZVPPall with diffuse s to f functions (on H, x2c-TZVPPall with diffuse s and p). The empty orbitals are cut to the natural ones with fillings over about 10⁻⁴, and MP2 adds the rest. The valence is correlated, with the outer core of groups 1 to 12 and the filled d shell of groups 13 and 14. It isn't extrapolated to a complete basis.", "shared_terms": "Every method's value includes the same spin–orbit shift, from two-component X2C with Boettger's screening, in a split-valence basis, with 30% exact and 70% non-collinear Slater exchange, whose spin part is scaled where a transition metal's spin would otherwise change. In tests that scaling itself lowered a state by up to 0.14 eV (2% of an ionisation energy), and which states had it isn't recorded. The shift can also miss much of a degenerate level's lowering, which matters most in small radicals of heavy metals. Adiabatic values and thresholds are for 0 K, with the same unscaled zero-point energies. Vertical ones have none. An affinity is positive where the anion lies below the neutral.", "neutrals_whose_search_was_refined_in_PBE0-D3(BJ)_in_dft": ["AuCl"]}, "checks_against_measurements": ["On 24 measured vertical ionisation energies of transition metals' compounds (d⁰ and d¹⁰ halides and oxides, metallocenes and two carbonyls), ωB97M-V is off by a mean of 0.22 eV (2.3%), which passes the limit of 5% that was set beforehand, as do its trends. It had no case like this one, so this counts as unchecked.", "On 23 measured adiabatic ionisation energies of transition metals' compounds (small oxides, carbonyls, Cp compounds and three monofluorides), ωB97M-V is off by a mean of 0.22 eV (2.9%), which passes the limit of 5% that was set beforehand, as do its trends. It had no case like this one, so this counts as unchecked.", "On 36 measured adiabatic electron affinities of transition metals' compounds (mostly oxides and carbonyls, with only two halides), ωB97M-V is off by a mean of 0.20 eV (9.8%), which passes the limit of 12% that was set beforehand, as do its trends. Its mean signed error is -5.6%, and its largest is 0.82 eV. Its differences between related molecules are 32% off, and 71 of the 72 that are clearly not zero have the right sign. The other methods' mean errors are PBE0-D3(BJ) 9.5% on 36, r²SCAN-D4 10.7% on 36, B2GP-PLYP-D3(BJ) 18.5% on 36, CCSD(T) 4.9% on 30.", "On 14 measured vertical detachment energies (two thirds of them of metal halides' closed-shell anions), ωB97M-V is off by a mean of 0.13 eV (2.7%), but that is too few to judge. It gave no value for 1 more. Its mean signed error is -2.0%, and its largest is 0.22 eV. Its differences between related molecules are 17% off, and 5 of the 5 that are clearly not zero have the right sign. The other methods' mean errors are PBE0-D3(BJ) 11.1% on 14, r²SCAN-D4 15.0% on 14, B2GP-PLYP-D3(BJ) 5.4% on 14, CCSD(T) 1.2% on 14.", "On 16 measured thresholds of dissociative ionisation (of halomethanes, three hydrides and three carbonyls), ωB97M-V is off by a mean of 0.25 eV (2.1%), which passes the limit of 3% that was set beforehand, as do its trends. It had no case like this one, so this counts as unchecked.", "Vertical affinities and the other thresholds have no check of their own."], "check_of_the_search": "120 of these molecules, of up to 25 atoms, were drawn at random and calculated again from other starts, with twice the search. Of 63 main-group ones, 59 kept their ionisation energies and adiabatic affinity within 0.05 eV (about 0.5% of an ionisation energy), and in 1 a value changed by over 0.2 eV or only one search found the ion. Of 57 with a transition metal, 54 kept their ionisation energies and adiabatic affinity within 0.05 eV (about 0.5% of an ionisation energy), and in none a value changed by over 0.2 eV or only one search found the ion.", "check_in_a_second_code": "Psi4 1.11 repeated ωB97M-V's single points for 56 small molecules drawn at random, from its own first guess and with no search for the electronic state. Of 99 adiabatic ionisation energies and affinities, 88 agree within 0.02 eV (about 0.2% of an ionisation energy, or 1% of an affinity), and 9 differ by over 0.1 eV. In 8 of those Psi4's total energies are the higher, as they would be if it stopped in a higher state. The median difference is 0.3 meV. ", "doubts": ["Some of these results are doubtful; see the notes after them."], "ionisation": {"vertical_ionisation_energy": {"eV": {"ωB97M-V": 10.84, "PBE0-D3(BJ)": 10.71, "r²SCAN-D4": 10.44, "B2GP-PLYP-D3(BJ)": 10.91, "CCSD(T)": 10.83}, "agreement": "They agree on its sign, and span 0.47 eV (4% of ωB97M-V's).", "of_which_eV": {"spin–orbit": 0.07}}, "adiabatic_ionisation_energy": {"eV": {"ωB97M-V": 10.83, "PBE0-D3(BJ)": 10.71, "r²SCAN-D4": 10.45, "B2GP-PLYP-D3(BJ)": 10.91, "CCSD(T)": 10.84}, "agreement": "They agree on its sign, and span 0.46 eV (4% of ωB97M-V's).", "of_which_eV": {"zero-point": -0.01, "spin–orbit": 0.07}}, "the_ion's_relaxation_from_the_neutral's_structure_in_ωB97M-V_eV": 0.0, "the_orbital_that_is_emptied_in_ωB97M-V": {"percent_on": {"Cl 3p": 77, "Au 5d": 22}, "rms_radius_Å": 2.2, "without_that_electron_it_is_a": "triplet"}}, "attachment": {"vertical_electron_affinity": {"eV": {"ωB97M-V": 4.42, "PBE0-D3(BJ)": 4.16, "r²SCAN-D4": 3.96, "B2GP-PLYP-D3(BJ)": 4.38, "CCSD(T)": 4.48}, "agreement": "They agree on its sign, and span 0.52 eV (12% of ωB97M-V's).", "of_which_eV": {"spin–orbit": -0.22}}, "adiabatic_electron_affinity": {"eV": {"ωB97M-V": 4.55, "PBE0-D3(BJ)": 4.24, "r²SCAN-D4": 4.04, "B2GP-PLYP-D3(BJ)": 4.47, "CCSD(T)": 4.57}, "agreement": "They agree on its sign, and span 0.53 eV (12% of ωB97M-V's).", "of_which_eV": {"zero-point": 0.0, "spin–orbit": -0.23}}, "anion's_vertical_detachment_energy": {"eV": {"ωB97M-V": 4.73, "PBE0-D3(BJ)": 4.43, "r²SCAN-D4": 4.2, "B2GP-PLYP-D3(BJ)": 4.66, "CCSD(T)": 4.78}, "agreement": "They agree on its sign, and span 0.58 eV (12% of ωB97M-V's).", "of_which_eV": {"spin–orbit": -0.21}}, "the_ion's_relaxation_from_the_neutral's_structure_in_ωB97M-V_eV": -0.14, "the_extra_electron's_orbital_in_the_relaxed_anion_in_ωB97M-V": {"percent_on": {"Cl 3p": 58, "Au 5d": 42}, "rms_radius_Å": 2.1, "without_that_electron_it_is_a": "doublet"}}, "breaking": {"a_threshold_is": "The least energy that an electron has to bring, for two parts at rest in their lowest forms. An ion can appear later than that, since no barrier or rate of breaking is calculated, and attachment happens only at the molecule's resonances, which aren't calculated either. A negative threshold means that the step gives out energy. To break a bond into neutrals or an ion pair, an electron usually has to excite the molecule first, which can take several eV more than the energy given. Only the breaks that are listed were calculated, and another, such as one within a ligand or the loss of H2 or HX, may need less.", "breaks": [{"parts": [{"species": "AuCl", "name": "gold monochloride", "spins": {"AuCl": "singlet", "AuCl⁺": "doublet", "AuCl⁻": "doublet"}, "in_ωB97M-V_eV": {"adiabatic ionisation energy": 10.28, "adiabatic electron affinity": 2.02}}, {"species": "Cl", "name": "chlorine atom", "spins": {"Cl": "doublet", "Cl⁺": "triplet", "Cl⁻": "singlet"}, "in_ωB97M-V_eV": {"adiabatic ionisation energy": 12.99, "adiabatic electron affinity": 3.59}}], "thresholds": [{"bond dissociation energy at 0 K": "AuCl2 → AuCl + Cl", "eV": {"ωB97M-V": 2.35, "PBE0-D3(BJ)": 2.65, "r²SCAN-D4": 3.02, "B2GP-PLYP-D3(BJ)": 2.45, "CCSD(T)": 2.36}, "agreement": "They agree on its sign, and span 0.67 eV (29% of ωB97M-V's).", "of_which_eV": {"zero-point": -0.03, "spin–orbit": 0.21}}, {"dissociative ionisation": "e⁻ + AuCl2 → AuCl⁺ + Cl + 2 e⁻", "eV": {"ωB97M-V": 12.63, "PBE0-D3(BJ)": 12.92, "r²SCAN-D4": 13.29, "B2GP-PLYP-D3(BJ)": 12.84, "CCSD(T)": 12.74}, "agreement": "They agree on its sign, and span 0.66 eV (5% of ωB97M-V's).", "of_which_eV": {"zero-point": -0.04, "spin–orbit": 0.07}, "dissociation_energy_of_AuCl2⁺_into_these_in_ωB97M-V_eV": 1.8}, {"dissociative ionisation": "e⁻ + AuCl2 → AuCl + Cl⁺ + 2 e⁻", "eV": {"ωB97M-V": 15.34, "PBE0-D3(BJ)": 15.63, "r²SCAN-D4": 16.05, "B2GP-PLYP-D3(BJ)": 15.34, "CCSD(T)": 15.26}, "agreement": "They agree on its sign, and span 0.79 eV (5% of ωB97M-V's).", "of_which_eV": {"zero-point": -0.03, "spin–orbit": 0.24}, "dissociation_energy_of_AuCl2⁺_into_these_in_ωB97M-V_eV": 4.51}, {"dissociative attachment": "e⁻ + AuCl2 → AuCl⁻ + Cl", "eV": {"ωB97M-V": 0.33, "PBE0-D3(BJ)": 0.54, "r²SCAN-D4": 0.74, "B2GP-PLYP-D3(BJ)": 0.32, "CCSD(T)": 0.2}, "agreement": "They agree on its sign, and span 0.54 eV (164% of ωB97M-V's).", "of_which_eV": {"zero-point": -0.04, "spin–orbit": 0.2}, "dissociation_energy_of_AuCl2⁻_into_these_in_ωB97M-V_eV": 4.88}, {"dissociative attachment": "e⁻ + AuCl2 → AuCl + Cl⁻", "eV": {"ωB97M-V": -1.23, "PBE0-D3(BJ)": -0.87, "r²SCAN-D4": -0.55, "B2GP-PLYP-D3(BJ)": -1.06, "CCSD(T)": -1.17}, "agreement": "They agree on its sign, and span 0.68 eV (55% of ωB97M-V's).", "of_which_eV": {"zero-point": -0.03, "spin–orbit": 0.25}, "dissociation_energy_of_AuCl2⁻_into_these_in_ωB97M-V_eV": 3.32}, {"ion pair": "e⁻ + AuCl2 → AuCl⁺ + Cl⁻ + e⁻", "eV": {"ωB97M-V": 9.05, "PBE0-D3(BJ)": 9.4, "r²SCAN-D4": 9.72, "B2GP-PLYP-D3(BJ)": 9.33, "CCSD(T)": 9.22}, "agreement": "They agree on its sign, and span 0.67 eV (7% of ωB97M-V's).", "of_which_eV": {"zero-point": -0.04, "spin–orbit": 0.11}}]}], "notes": ["In ωB97M-V the lowest dissociative ionisation here is e⁻ + AuCl2 → AuCl⁺ + Cl + 2 e⁻, at 12.63 eV. It's the lowest in the other methods too.", "In ωB97M-V the lowest dissociative attachment here is e⁻ + AuCl2 → AuCl + Cl⁻, at -1.23 eV. It's the lowest in the other methods too."]}, "structures": [{"species": "AuCl2", "spin": "doublet", "⟨S²⟩_in_ωB97M-V": 0.76, "starts_relaxed": {"by the learned potential": 8, "by DFT": 5}, "in_ωB97X-D3(BJ)": {"parts": [{"part": "Au", "count": 1, "Hirshfeld_charge_e": 0.35, "Hirshfeld_spin": 0.41}, {"part": "Cl", "count": 2, "distances_Å": {"Au–Cl": 2.197}, "Hirshfeld_charge_e": -0.17, "Hirshfeld_spin": 0.3}], "angles_degrees": {"Cl–Au–Cl": [180]}, "zero_point_energy_eV": 0.057, "harmonic_wavenumbers_cm⁻¹": "51 52 388 426", "atoms_Å": "Au 0.000 0.000 0.000; Cl -1.845 0.463 1.100; Cl 1.845 -0.463 -1.100"}}, {"species": "AuCl2⁺", "spin": "triplet", "⟨S²⟩_in_ωB97M-V": 2.01, "spins_relaxed": ["singlet", "triplet"], "electronic_energies_of_other_low_spins_over_this_one_eV": {"singlet": {"ωB97M-V": 0.06, "PBE0-D3(BJ)": 0.14, "r²SCAN-D4": 0.23, "B2GP-PLYP-D3(BJ)": 0.07, "note": "This is a mixture of spins (⟨S²⟩ is 1.01 in ωB97M-V), so the pure singlet's gap may differ much. It's probably about twice as large."}}, "starts_relaxed": {"by the learned potential": 36, "by DFT": 12}, "in_ωB97X-D3(BJ)": {"parts": [{"part": "Au", "count": 1, "Hirshfeld_charge_e": 0.52, "Hirshfeld_spin": 0.43}, {"part": "Cl", "count": 2, "distances_Å": {"Au–Cl": 2.203}, "Hirshfeld_charge_e": 0.24, "Hirshfeld_spin": 0.78}], "angles_degrees": {"Cl–Au–Cl": [180]}, "zero_point_energy_eV": 0.052, "harmonic_wavenumbers_cm⁻¹": "78 78 310 371", "atoms_Å": "Au 0.000 0.000 0.000; Cl -1.847 0.446 1.115; Cl 1.846 -0.447 -1.115"}}, {"species": "AuCl2⁻", "spin": "singlet", "starts_relaxed": {"by the learned potential": 20, "by DFT": 6}, "in_ωB97X-D3(BJ)": {"parts": [{"part": "Au", "count": 1, "Hirshfeld_charge_e": -0.01}, {"part": "Cl", "count": 2, "distances_Å": {"Au–Cl": 2.295}, "Hirshfeld_charge_e": -0.5}], "angles_degrees": {"Cl–Au–Cl": [180]}, "zero_point_energy_eV": 0.054, "harmonic_wavenumbers_cm⁻¹": "102 103 318 342", "atoms_Å": "Au 0.000 0.000 0.000; Cl -1.922 0.465 1.166; Cl 1.922 -0.464 -1.166"}}], "notes_on_the_results": {"doubts": ["The singlet of AuCl2⁺ lies too close to its triplet to be sure of its spin."]}, "run_times": ["search over shapes, conformers and spins, with the learned potential OrbMol-v2 (3 atoms): 14 s on 4 vCPUs (AMD EPYC).", "ωB97X-D3(BJ) relaxations of a neutral species, with its vibrations, and its single points in four functionals and with spin–orbit coupling, and its ions at that structure, its Hartree–Fock orbitals and its dipole in small fields, in PySCF, 3 runs (1 to 3 atoms): 20 to 466 s each on 4 vCPUs (AMD EPYC).", "CCSD(T) in a quadruple-zeta basis, in PySCF, 6 runs (3 atoms): 109 to 486 s each on 16 vCPUs (AMD EPYC, Intel Xeon).", "search over the ions' shapes, conformers and spins, with the learned potential OrbMol-v2 (3 atoms): 18 s on 4 vCPUs (AMD EPYC).", "ωB97X-D3(BJ) relaxations of a cation, with its vibrations, and its single points in four functionals and with spin–orbit coupling, in PySCF, 3 runs (1 to 3 atoms): 14 to 565 s each on 4 vCPUs (AMD EPYC).", "ωB97X-D3(BJ) relaxations of an anion, with its vibrations, and its single points in four functionals and with spin–orbit coupling, in PySCF, 3 runs (1 to 3 atoms): 13 to 276 s each on 4 vCPUs (AMD EPYC, Intel Xeon).", "CCSD(T) in a quadruple-zeta basis, in PySCF, 3 runs (2 atoms): 177 to 224 s each on 8 vCPUs (AMD EPYC, Intel Xeon).", "CCSD(T) in a quadruple-zeta basis, in PySCF, 3 runs (1 atoms): 6 to 10 s each on 4 vCPUs (AMD EPYC)."]}